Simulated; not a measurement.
{"formula": "C16H20Cl2FeMnN6O2", "space_group": "P-1", "property": "band gap and magnetic moments under pressure", "method": {"name": "r²SCAN+rVV10, from cells of slightly less and more volume with the shape and atoms relaxed, at 0 K", "program": "dft", "known_error": "In our tests of r²SCAN on nine mostly stiff crystals without moments, the gap's dE/d ln V was on average 1.0 eV from the measured one and its dE/dP 7 meV per GPa, though a soft crystal's error per GPa can be many times that, and those tests say nothing of a magnet's slopes."}, "notes": ["Its molecules, chains or layers are only weakly bound to one another, so the modulus, and any slope per GPa, is rough.", "The remaining notes are on the crystal's structure and ground state.", "Without a U, the gap in r²SCAN+rVV10 of a compound with moments on an open d shell can be several times too narrow.", "r²SCAN+rVV10 can choose the wrong magnetic order, or give one to a crystal that really has none."], "caution": "Some of these results are doubtful; see the notes after them.", "values": {"gap_slope_with_pressure_meV_per_GPa": -29.6, "gap_slope_with_log_volume_eV": 0.45, "least_direct_gap_slope_with_log_volume_eV": 0.46, "log_moment_slope_with_log_volume": 0.0, "hydrostatic_bulk_modulus_GPa": 15.3}, "structure": {"cell": {"a": 5.793, "b": 6.982, "c": 12.224, "alpha": 98.88, "beta": 101.3, "gamma": 103.2}, "sites": [["Mn", "1a", 0, 0, 0], ["Fe", "1f", 0.5, 0, 0.5], ["C", "2i", 0.023, 0.3718, 0.8701], ["C", "2i", 0.2726, 0.1827, 0.478], ["C", "2i", 0.3069, 0.707, 0.4783], ["C", "2i", 0.3445, 0.7952, 0.1594], ["C", "2i", 0.3505, 0.133, 0.3764], ["C", "2i", 0.389, 0.8001, 0.5966], ["C", "2i", 0.4748, 0.3642, 0.6871], ["C", "2i", 0.4837, 0.2808, 0.5682], ["O", "2i", 0.1202, 0.8695, 0.8493], ["N", "2i", 0.0966, 0.5529, 0.2088], ["N", "2i", 0.1226, 0.7792, 0.0971], ["N", "2i", 0.331, 0.6622, 0.2264], ["H", "2i", 0.0127, 0.7343, 0.8148], ["H", "2i", 0.0862, 0.1488, 0.4864], ["H", "2i", 0.1198, 0.6409, 0.4307], ["H", "2i", 0.2173, 0.429, 0.9064], ["H", "2i", 0.2318, 0.0574, 0.294], ["H", "2i", 0.2773, 0.8411, 0.8787], ["H", "2i", 0.2743, 0.8177, 0.6555], ["H", "2i", 0.3026, 0.2895, 0.7044], ["H", "2i", 0.5127, 0.8988, 0.1581], ["H", "2i", 0.5107, 0.4747, 0.2999], ["Cl", "2i", 0.4061, 0.2456, 0.076]], "relaxed_in": "r²SCAN+rVV10", "starting_structure": "a measured one from the Crystallography Open Database"}, "ground_state": {"method": "r²SCAN+rVV10", "program": "dft", "energy_above_hull_meV_per_atom": 219, "band_gap_eV": 2.69, "magnetic_order": "ferromagnetic", "kind_of_order_is_decided_in_this_method": false}, "notes_on_the_results": {"notes": ["With 2% less and more volume (steps of 0.02 in ln V), and the shape and atoms relaxed, in the same magnetic order, the pressure changes by +0.33 and −0.28 GPa, which is a bulk modulus of 15.3 GPa. Each 1% of volume changes a by 0.47%, b by 0.29% and c by 0.30%, and the angles too.", "The r²SCAN+rVV10 gap changes by −9 meV when squeezed and by +9 meV when stretched, so dE/d ln V is 0.45 eV and dE/dP is −29.6 meV per GPa.", "The gap stays direct, so the least direct gap has nearly the same slope.", "The integral of the spin density's size, which is 0.10 μB per atom, changes by +0.01% when squeezed and by −0.01% when stretched, so d ln m/d ln V is 0.00. The net moment doesn't change.", "A slope of under 1 eV in the volume is within the method's error, so even its sign is unsure.", "The remaining notes are on the crystal's structure and ground state.", "Its volume ends 6% smaller than in the measured structure from which it began. The calculation leaves out thermal and zero-point expansion.", "The magnetic order is undecided, since the lowest states are too close to rank with confidence."]}, "run_times": {"this_property": ["r²SCAN+rVV10 relaxation in a fixed cell, 9 runs (48 atoms, 105 k-points, spin-polarised): from 45 s (1 step) to 3.5 min (10 steps) on 16 vCPUs (AMD EPYC), summing to 23 min.", "r²SCAN+rVV10 single point with band energies, 3 runs (48 atoms, 105 k-points, bands at 39 k-points, spin-polarised): 40 to 48 s each on 16 vCPUs (AMD EPYC), summing to 2.2 min.", "Together these used 6.6 vCPU-hours."]}}